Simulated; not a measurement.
{"formula": "Ba2CdAsP", "space_group": "Cmc2_1", "property": "effective masses", "method": {"name": "r²SCAN+rVV10 without spin–orbit coupling or phonons, as the bare bands' conductivity masses, averaged over each edge's carriers at 300 K", "program": "The DFT code and BoltzTraP2 26.3.1", "known_error": "In our tests against HSE06 with spin–orbit coupling, r²SCAN's mean masses were 8% off for the electrons of 12 semiconductors and 13% off for the holes of nine, which were mostly too light."}, "notes": ["A carrier's mass is the harmonic mean over directions.", "The distance to the next band is the least at one k-point, among the states within 0.1 eV of the edge."], "caution": "The crystal's structure or ground state is in some doubt; see the notes after the results.", "values": {"electron_mass_mₑ": 0.23, "electron_masses_by_direction_mₑ": {"along b": 0.2, "along c": 0.22, "along a": 0.29}, "electron_density_of_states_mass_mₑ": 0.21, "effective_density_of_conduction_states_at_300_K_per_cm3": 2.5e+18, "conduction_bottom_at": "Γ", "distance_to_the_next_conduction_band_eV": 0.64, "hole_mass_mₑ": 0.5, "hole_masses_by_direction_mₑ": {"along a": 0.24, "along b": 0.88, "along c": 1.2}, "hole_density_of_states_mass_mₑ": 0.58, "effective_density_of_valence_states_at_300_K_per_cm3": 1.1e+19, "valence_top_at": "Γ", "distance_to_the_next_valence_band_eV": 0.17}, "structure": {"cell": {"a": 4.523, "b": 17.112, "c": 8.079}, "sites": [["Ba", "4a", 0, 0.0414, 0], ["Ba", "4a", 0, 0.2073, 0.3437], ["Cd", "4a", 0, 0.4043, 0.149], ["As", "4a", 0, 0.4391, 0.8019], ["P", "4a", 0, 0.1701, 0.7258]], "relaxed_in": "r²SCAN+rVV10", "starting_structure": "a calculated one, made by putting other elements into a structure from the Materials Project or the Crystallography Open Database and relaxing it with the learned potential PET-OMat"}, "ground_state": {"method": "r²SCAN+rVV10", "program": "dft", "energy_above_hull_meV_per_atom": 0, "magnetic_order": "none"}, "notes_on_the_results": {"notes": ["The remaining notes are on the crystal's structure and ground state.", "At its size, the gap in r²SCAN+rVV10 is typically 20 to 40% too narrow, by our tests, and can be under half the real one."]}, "run_times": {"this_property": ["r²SCAN+rVV10 single point with band energies, 6 runs (10 atoms, 80 k-points): from 21 s (bands at 109 k-points) to 41 s (bands at 320 k-points) on 16 vCPUs (Intel Xeon), summing to 3.0 min.", "BoltzTraP2, band interpolation and Boltzmann transport (10 atoms, 6 bands, 314 irreducible k-points): 13 s on 4 vCPUs (AMD EPYC).", "Together these used 49 vCPU-minutes."]}}